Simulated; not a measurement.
{"material": "amorphous SiO₂/largely crystalline HfO₂ with an oxide layer of 50% Sr and 50% Zr, at 10.9×10¹⁴ cations/cm²", "family": "thinner and thicker dipole layers between amorphous silica and largely crystalline hafnia", "design": {"dopant": "Zr", "codopant": "Sr", "share": 50, "cations": 12}, "added_cations_1e14_per_cm2": {"Sr": 5.44, "Zr": 5.44}, "method": "Learned potentials made this structure. NEP89 quenched the two films, and PET-MAD relaxed them, and then, with every mass set to 25 u, melted the middle of the stack at 5000 K, held it at 3200 K for 4.5 ps, cooled it to 1400 K in 9 ps and then to 100 K, and relaxed it. r²SCAN at 500 eV (PAW, Γ point, dipole correction) then relaxed it for up to 12 steps, towards 0.12 eV/Å. Atoms tagged 0 stayed where the potentials put them, and those tagged 2 moved as one body. The undoped stacks' and crystalline oxides' values were calculated beforehand in the DFT code, with the same PAW files. A threshold shift is the vacuum step of a blank, which is the same stack with a layer of HfO₂, less this stack's. The blank's layer has as many cations as this one. What HSE06 adds to the blank is taken from a blank with eight. No cell was tested for whether bonds still join the silica to the hafnia.", "check_against_measurements": "At this dose the method failed its check. With La, Al and Y, mean shifts from the blank were 0.37 V off, where predicting no shift gives 0.29, though the three came out in the measured order. From the stack with no layer, which wasn't the check's zero, they were 0.20 V off. The measured values were interpolated or scaled from other doses, and the other elements and quantities are unchecked at this one. Measured with Sr alone, in other stacks: the most negative of five caps of unknown dose (Kirsch et al., Applied Physics Letters, 2008), whose shifts were 0.25 to 0.6 V in size (Sivasubramani et al., VLSI Symposium 2007). No measured shift was compared for Zr.", "limits": "There is no silicon channel, gate metal or fixed charge, and the layer was put at the interface by hand. The potentials have no explicit long-range electrostatics. PET-MAD's energies favour large dipoles more than r²SCAN's do, so it probably exaggerates differences between layers. The slab's free faces can set its gap. The melt's height is fixed by an assumed volume for each oxide, which the added thickness mostly repeats.", "note": "This is one small glass. Its step scatters from glass to glass by 0.6 to 1.2 V, depending on the layer, so only the mean of many is a prediction. A state's shares are as the DFT code divides it among the atoms, and another division would give other shares.", "zero_of_the_shifts": "The blank only adds HfO₂ to HfO₂, which should shift nothing, yet its vacuum step lies 0.41 ± 0.05 V from that of the stack with no layer, for an unknown cause. So the zero of these shifts is unsure by about that much, and those from the blank were mostly more negative than the measured ones.", "threshold_shift_of_all_cells_V": {"mean": -0.906, "standard_error": 0.074, "cells": 127, "mean_from_the_stack_with_no_layer": -0.501}, "r2SCAN": {"vacuum_step_hafnia_less_silica_eV": -0.949, "slab_gap_eV": 4.575, "highest_filled_state_shares": {"O": 0.95, "Si": 0.0, "Hf": 0.04, "Zr": 0.01, "Sr": 0.0}, "lowest_empty_state_shares": {"O": 0.4, "Si": 0.0, "Hf": 0.57, "Zr": 0.02, "Sr": 0.01}, "threshold_shift_V": -0.302, "largest_force_left_eV_per_angstrom": 0.103, "dopants": {"Sr": {"effective_coordination_number": 5.43, "oxygen_bond_angstrom": 2.555, "share_of_its_oxygens_on_Si": 0.31, "share_of_its_oxygens_on_Hf": 0.38}, "Zr": {"effective_coordination_number": 5.31, "oxygen_bond_angstrom": 2.086, "share_of_its_oxygens_on_Si": 0.15, "share_of_its_oxygens_on_Hf": 0.56}}, "Si_O_Si_bridges": 45, "oxygens_on_one_Si": 6, "O_O_bonds": 0}, "structure_from_the_learned_potentials": {"cell_angstrom": [10.5, 10.5, 31.0], "elements": "O O O O Si O O Si Si Si O O Si O O O O Si Si O O O O O Si Si O Si O O O O O Si Si Si O Si Si Si Si O O O O O O Si O O O O O O O O O O Si Si Si O O Si O O Si O O O Si O O O Hf O O Hf O O O Hf O O Hf O Hf Hf O O O O Hf Hf Hf O O O Hf Hf O O O O O O O Hf Hf Hf Hf O O Hf Hf O O O O Hf O O Hf Hf O Hf O Hf O O O Hf O O O O O O Hf O O O O O O Zr O O O Zr Sr Sr O O Zr Sr O O O O Sr Sr O O Zr Sr O Zr O Zr O O O O", "tags": "010010111110011101101110100110101000000001110010011010100001000001101110212112121222212221121112211222222211111112221111121121121212121222221211111111111111111111111111111111", "positions_angstrom": [[6.782, 2.084, 7.736], [9.628, 8.804, 10.86], [2.41, 1.189, 8.533], [6.141, 0.869, 5.496], [1.404, 6.554, 12.316], [6.708, 7.78, 6.764], [5.168, 7.459, 12.373], [10.434, 3.913, 12.555], [10.348, 5.436, 10.05], [6.494, 8.402, 12.128], [2.578, 0.762, 13.957], [4.824, 8.987, 5.617], [7.979, 6.825, 7.182], [5.31, 2.082, 12.232], [4.653, 6.12, 10.182], [0.987, 6.414, 10.737], [10.348, 5.186, 8.418], [2.408, 0.274, 9.972], [8.579, 7.741, 10.131], [9.706, 1.882, 8.138], [1.169, 0.302, 11.043], [7.52, 7.914, 13.212], [8.979, 6.197, 10.56], [5.014, 4.557, 7.933], [5.264, 0.694, 11.36], [10.426, 5.354, 6.802], [1.465, 5.712, 6.35], [2.237, 2.345, 13.844], [2.313, 9.254, 9.432], [2.702, 5.34, 8.628], [10.478, 4.04, 10.923], [10.083, 3.88, 6.246], [0.666, 2.664, 13.372], [9.359, 0.531, 8.973], [7.016, 2.098, 6.123], [4.957, 0.007, 6.224], [5.346, 5.989, 5.674], [6.513, 0.741, 8.593], [1.21, 9.049, 8.256], [5.143, 7.518, 6.284], [9.977, 2.309, 6.592], [7.079, 8.124, 10.622], [0.578, 5.342, 13.138], [2.092, 6.318, 18.007], [9.336, 6.486, 6.307], [7.905, 10.429, 8.611], [3.744, 0.49, 10.845], [2.366, 6.455, 7.501], [0.948, 1.643, 6.257], [5.892, 9.942, 12.156], [6.14, 1.095, 10.086], [7.331, 5.355, 7.372], [9.812, 0.001, 13.031], [8.602, 1.874, 5.783], [4.08, 3.612, 10.265], [1.222, 7.476, 8.046], [6.362, 3.542, 5.723], [3.753, 7.246, 7.147], [2.174, 0.802, 6.937], [4.458, 6.17, 11.79], [5.979, 4.816, 6.653], [10.334, 9.829, 8.532], [5.356, 10.391, 7.822], [4.13, 4.898, 9.249], [1.809, 9.721, 6.909], [2.964, 6.105, 12.34], [4.371, 3.354, 11.855], [3.577, 0.885, 6.116], [9.305, 0.874, 10.539], [5.128, 4.745, 12.374], [10.127, 10.313, 11.48], [8.545, 7.534, 8.502], [7.604, 5.618, 23.677], [8.963, 3.619, 13.124], [2.352, 6.737, 23.974], [0.978, 9.687, 18.604], [9.323, 1.764, 21.851], [9.354, 1.486, 23.975], [0.552, 10.397, 15.671], [7.602, 8.144, 23.485], [6.087, 0.943, 17.882], [4.102, 4.154, 25.074], [4.094, 2.897, 23.491], [5.852, 8.11, 25.437], [2.352, 1.488, 23.975], [7.65, 7.104, 19.782], [5.854, 6.736, 23.969], [4.101, 9.403, 25.072], [2.355, 5.303, 25.504], [6.046, 5.827, 17.976], [4.139, 9.826, 19.598], [0.599, 8.144, 23.488], [7.563, 8.407, 21.302], [2.475, 0.622, 19.831], [4.09, 3.198, 21.373], [5.855, 5.302, 25.498], [0.6, 2.894, 23.493], [5.833, 9.574, 21.503], [5.796, 0.598, 20.036], [5.853, 1.486, 23.974], [9.353, 2.858, 25.446], [2.35, 8.11, 25.443], [5.852, 0.05, 25.5], [2.353, 0.052, 25.502], [4.102, 0.371, 23.682], [7.602, 2.894, 23.49], [5.855, 4.324, 21.571], [9.404, 5.726, 20.146], [7.592, 3.257, 21.448], [0.648, 3.124, 21.349], [4.095, 8.476, 21.306], [2.34, 4.272, 21.6], [9.463, 9.518, 21.301], [0.602, 9.399, 25.073], [7.603, 9.398, 25.071], [9.353, 0.049, 25.502], [4.138, 1.863, 19.853], [2.232, 9.563, 21.253], [5.897, 7.048, 21.765], [9.179, 0.656, 20.143], [9.318, 7.007, 21.834], [7.603, 0.369, 23.684], [0.502, 0.926, 17.31], [5.841, 5.747, 20.03], [9.352, 8.107, 25.44], [0.635, 8.375, 21.471], [2.364, 7.028, 21.79], [7.604, 4.152, 25.07], [5.826, 1.769, 21.823], [9.351, 5.301, 25.5], [7.678, 4.565, 19.78], [0.603, 4.151, 25.077], [2.36, 1.736, 21.725], [5.851, 2.862, 25.442], [7.529, 9.857, 19.655], [0.603, 0.368, 23.682], [0.604, 5.616, 23.684], [2.351, 2.861, 25.447], [9.354, 6.735, 23.971], [4.094, 8.146, 23.488], [4.164, 7.126, 19.845], [4.101, 5.62, 23.683], [6.451, 8.507, 17.043], [9.398, 4.266, 21.629], [8.169, 6.317, 15.632], [7.711, 6.894, 17.393], [0.525, 1.607, 19.861], [2.581, 3.061, 15.242], [0.617, 4.531, 19.793], [2.376, 5.746, 20.009], [7.662, 3.123, 17.695], [4.075, 1.186, 16.217], [8.128, 0.296, 15.502], [2.985, 3.11, 12.599], [7.561, 10.136, 17.314], [9.219, 8.614, 14.626], [3.469, 9.312, 15.739], [0.535, 7.183, 19.904], [9.079, 8.599, 17.336], [10.168, 2.562, 16.241], [7.289, 5.163, 13.836], [4.197, 7.768, 17.49], [9.118, 0.896, 18.105], [2.346, 1.354, 17.875], [0.445, 7.809, 17.801], [1.033, 4.774, 16.208], [7.532, 3.006, 15.264], [1.922, 9.328, 14.647], [9.588, 6.066, 18.05], [9.017, 1.964, 14.656], [1.002, 7.749, 15.883], [1.27, 7.965, 13.084], [4.092, 4.604, 19.792], [7.553, 1.921, 19.951]]}, "structure_after_r2SCAN": {"cell_angstrom": [10.5, 10.5, 31.0], "elements": "O O O O Si O O Si Si Si O O Si O O O O Si Si O O O O O Si Si O Si O O O O O Si Si Si O Si Si Si Si O O O O O O Si O O O O O O O O O O Si Si Si O O Si O O Si O O O Si O O O Hf O O Hf O O O Hf O O Hf O Hf Hf O O O O Hf Hf Hf O O O Hf Hf O O O O O O O Hf Hf Hf Hf O O Hf Hf O O O O Hf O O Hf Hf O Hf O Hf O O O Hf O O O O O O Hf O O O O O O Zr O O O Zr Sr Sr O O Zr Sr O O O O Sr Sr O O Zr Sr O Zr O Zr O O O O", "tags": "010010111110011101101110100110101000000001110010011010100001000001101110212112121222212221121112211222222211111112221111121121121212121222221211111111111111111111111111111111", "positions_angstrom": [[6.782, 2.084, 7.736], [9.591, 8.826, 10.857], [2.41, 1.189, 8.533], [6.141, 0.869, 5.496], [1.358, 6.596, 12.22], [6.708, 7.78, 6.764], [5.058, 7.558, 12.298], [10.423, 3.925, 12.429], [10.329, 5.466, 10.016], [6.437, 8.432, 12.099], [2.583, 0.824, 13.797], [4.824, 8.987, 5.617], [7.979, 6.825, 7.182], [5.289, 2.123, 12.222], [4.642, 6.142, 10.154], [0.965, 6.466, 10.644], [10.348, 5.186, 8.418], [2.417, 0.275, 9.959], [8.547, 7.756, 10.13], [9.706, 1.882, 8.138], [1.168, 0.297, 11.01], [7.437, 7.862, 13.166], [8.957, 6.211, 10.567], [5.014, 4.557, 7.933], [5.257, 0.731, 11.357], [10.426, 5.354, 6.802], [1.465, 5.712, 6.35], [2.203, 2.395, 13.754], [2.327, 9.254, 9.419], [2.702, 5.34, 8.628], [10.535, 4.051, 10.811], [10.083, 3.88, 6.246], [0.647, 2.68, 13.228], [9.359, 0.531, 8.973], [7.016, 2.098, 6.123], [4.957, 0.007, 6.224], [5.346, 5.989, 5.674], [6.513, 0.741, 8.593], [1.21, 9.049, 8.256], [5.143, 7.518, 6.284], [9.977, 2.309, 6.592], [7.044, 8.156, 10.595], [0.517, 5.378, 13.028], [2.202, 6.353, 17.652], [9.336, 6.486, 6.307], [7.905, 10.429, 8.611], [3.745, 0.496, 10.838], [2.366, 6.455, 7.501], [0.948, 1.643, 6.257], [5.901, 9.994, 12.166], [6.137, 1.114, 10.081], [7.331, 5.355, 7.372], [9.796, 0.083, 12.968], [8.602, 1.874, 5.783], [4.104, 3.608, 10.238], [1.222, 7.476, 8.046], [6.362, 3.542, 5.723], [3.753, 7.246, 7.147], [2.174, 0.802, 6.937], [4.41, 6.222, 11.754], [5.979, 4.816, 6.653], [10.334, 9.829, 8.532], [5.356, 10.391, 7.822], [4.13, 4.898, 9.249], [1.809, 9.721, 6.909], [2.913, 6.139, 12.292], [4.364, 3.4, 11.835], [3.577, 0.885, 6.116], [9.305, 0.904, 10.524], [5.09, 4.808, 12.347], [10.13, 10.334, 11.438], [8.545, 7.534, 8.502], [7.741, 5.626, 23.252], [8.933, 3.585, 12.878], [2.489, 6.745, 23.549], [0.92, 9.72, 18.495], [9.479, 1.754, 21.425], [9.491, 1.494, 23.55], [0.624, 10.38, 15.521], [7.738, 8.152, 23.06], [6.184, 0.868, 17.535], [4.239, 4.162, 24.649], [4.231, 2.905, 23.066], [5.989, 8.118, 25.012], [2.488, 1.496, 23.55], [7.781, 7.068, 19.351], [5.991, 6.744, 23.544], [4.238, 9.411, 24.647], [2.492, 5.311, 25.079], [6.208, 5.706, 17.541], [4.256, 9.811, 19.25], [0.736, 8.152, 23.063], [7.7, 8.379, 20.89], [2.606, 0.596, 19.491], [4.223, 3.201, 20.952], [5.992, 5.31, 25.072], [0.737, 2.902, 23.068], [5.978, 9.55, 21.122], [5.922, 0.568, 19.669], [5.99, 1.494, 23.549], [9.49, 2.866, 25.02], [2.487, 8.118, 25.018], [5.989, 0.058, 25.075], [2.49, 0.06, 25.076], [4.239, 0.379, 23.257], [7.739, 2.902, 23.065], [5.997, 4.308, 21.136], [9.544, 5.708, 19.777], [7.737, 3.227, 21.026], [0.775, 3.132, 20.926], [4.242, 8.445, 20.89], [2.473, 4.274, 21.186], [9.575, 9.51, 20.952], [0.739, 9.407, 24.648], [7.74, 9.406, 24.646], [9.49, 0.057, 25.077], [4.278, 1.848, 19.464], [2.398, 9.566, 20.934], [6.034, 7.024, 21.34], [9.337, 0.605, 19.736], [9.434, 7.004, 21.42], [7.74, 0.377, 23.258], [0.588, 1.08, 17.031], [5.972, 5.714, 19.614], [9.488, 8.115, 25.015], [0.78, 8.422, 21.056], [2.522, 7.032, 21.365], [7.741, 4.16, 24.645], [5.968, 1.769, 21.418], [9.488, 5.309, 25.074], [7.839, 4.532, 19.372], [0.74, 4.159, 24.652], [2.464, 1.743, 21.31], [5.988, 2.87, 25.017], [7.661, 9.804, 19.274], [0.74, 0.376, 23.257], [0.741, 5.624, 23.259], [2.488, 2.869, 25.022], [9.491, 6.743, 23.546], [4.231, 8.154, 23.063], [4.334, 7.112, 19.394], [4.238, 5.628, 23.258], [6.594, 8.374, 16.629], [9.537, 4.262, 21.246], [8.507, 6.136, 15.34], [7.877, 6.803, 17.041], [0.629, 1.682, 19.382], [2.498, 3.094, 15.158], [0.748, 4.529, 19.382], [2.512, 5.749, 19.612], [7.714, 3.049, 17.324], [4.235, 1.187, 15.928], [8.15, 0.216, 15.18], [2.959, 3.194, 12.535], [7.64, 10.043, 16.979], [9.325, 8.532, 14.368], [3.613, 9.306, 15.426], [0.674, 7.163, 19.55], [9.183, 8.542, 16.982], [10.112, 2.588, 15.961], [7.312, 5.106, 13.652], [4.327, 7.573, 16.976], [9.192, 0.825, 17.717], [2.506, 1.187, 17.533], [0.552, 7.88, 17.527], [0.852, 4.932, 15.941], [7.451, 2.894, 14.936], [1.994, 9.36, 14.455], [9.774, 6.079, 17.708], [8.998, 1.893, 14.362], [1.138, 7.763, 15.614], [1.197, 8.037, 12.905], [4.22, 4.589, 19.37], [7.694, 1.865, 19.558]]}, "run_times": ["melt and quench of 2 cells with the learned potential PET-MAD, 64 runs (174 atoms): 2,868 to 5,263 s each on 4 vCPUs (AMD EPYC, Intel Xeon).", "r²SCAN relaxation, 127 runs (174 atoms): 126 to 1,047 s each on 16 vCPUs (AMD EPYC, Intel Xeon).", "HSE06 single point, 4 runs (174 atoms): 421 to 773 s each on 16 vCPUs (AMD EPYC)."]}